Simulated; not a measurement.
{"formula": "CaZrS3", "space_group": "Pnma", "property": "point defect", "of": {"defect": "La on Ca's site"}, "method": {"name": "r²SCAN supercell at one k-point, searched from several starting structures in PBEsol, corrected for its size, and set against HSE06's band edges", "program": "VASP 6.6.1, with our DFT code for the band edges and the permittivity, and pydefect 0.10.1 for the correction"}, "notes": ["Charges from +1 to −1 were calculated, in a supercell of 60 atoms whose images lie 9.6 Å apart. There, at one mean-value k-point, away from Γ, VASP relaxed ten defect structures with PBEsol, and then, with r²SCAN, the best at each charge that the defect held. A relaxation stops, often at its first step in the second functional, once it is predicted to gain under 4 meV more in the first or 8 meV in the second, and that gain is counted. One that runs out of steps may have up to 50 meV left. The size correction (after Kumagai and Oba) uses a static permittivity of 45 to 46 by axis.", "Only the nearest neighbours are listed, so longer bonds may be left out.", "The remaining notes are on the crystal's structure and ground state.", "The gap in r²SCAN is typically 20 to 30% too narrow, by our tests."], "caution": "Some of these results are doubtful; see the notes after them.", "values": {"host_band_gap_eV": 2.03, "stable_charges": [1, 0], "transition_levels": [{"charges": "+1/0", "above_valence_band_eV": 2.02, "below_conduction_band_eV": 0.0, "kind": "shallow donor"}], "formation_energy_with_fermi_level_at_valence_band_top_eV": {"+1": -1.89, "0": 0.13}, "formation_energy_with_fermi_level_in_mid_gap_eV": -0.88, "growth_for_these_energies": {"favours_the_defect": "most", "chemical_potentials_from_elements_at_0_K_eV": {"La": -4.45, "Ca": -3.58}, "in_equilibrium_with": ["the phases into which the crystal would decompose, in its place", "solid ZrS₂ from the Materials Project", "solid Ca₆ZrS₈ from our own calculations", "solid CaZr₄S₈ (structure by analogy)", "solid La₂ZrS₅ from the Materials Project"]}}, "structure": {"cell": {"a": 7.056, "b": 9.623, "c": 6.556}, "sites": [["Ca", "4c", 0.0921, 0.25, 0.4671], ["Zr", "4a", 0, 0, 0], ["S", "4c", 0.4648, 0.25, 0.6253], ["S", "8d", 0.1904, 0.5635, 0.683]], "relaxed_in": "r²SCAN", "starting_structure": "a calculated one from the Materials Project"}, "ground_state": {"method": "r²SCAN", "program": "our DFT code", "energy_above_hull_meV_per_atom": 29, "magnetic_order": "none"}, "notes_on_the_results": {"notes": ["Aligned by the mean electrostatic potential, HSE06's valence-band top lies 0.33 eV below r²SCAN's, and its conduction-band bottom 0.15 eV above r²SCAN's, whose gap is 1.55 eV with the supercell's settings. Unless it is said below, a deep level stays put while those edges move, so its depth changes by that edge's shift.", "The level (+1/0) is shallow: no deeper state of its electron was found by a search that began in PBEsol, and a hydrogen-like model with a calculated band mass of 0.53 free-electron masses binds it by under 0.01 eV.", "At a charge of +1, it has 8 S at 2.85 to 3.28 Å, where Ca had 8 S at 2.82 to 3.40 Å.", "These energies put the crystal 29 meV per atom above its competing phases of other formulas, which is within the functional's error, so it is taken as level with them, which narrows the chemical potentials' range or fixes them.", "Where La has a partly filled d or f shell, its levels are less sure, since r²SCAN misplaces such a shell. At a charge of −1 the extra electrons spread widely from each of the search's usual starting structures that settled in PBEsol, whose conduction band lies too low. So four distorted starting structures were relaxed again at a k-point where that band lies 0.21 eV higher. None gave a settled structure with those electrons localised in the gap. A DX centre isn't ruled out.", "With the Fermi level less than 1.89 eV above the valence-band top its energy is below zero, so it would form until it had pushed the Fermi level back."], "on_the_method": {"known_error": "Twenty donors' levels were 0.15 eV from measured ones on average, but the seven deeper than 0.1 eV were 0.4 off and the worst 1.4; formation energies were 0.5 eV off for Schottky and Frenkel pairs, nearly all in halides, and a like calculation of neutral oxygen vacancies was 0.8 eV off."}}, "run_times": {"this_property": ["Our DFT code, r²SCAN single point (20 atoms, 24 k-points): 12 s on 4 vCPUs (AMD EPYC).", "Our DFT code, HSE06 single point with band energies (20 atoms, 24 k-points, bands at 5 k-points): 3.0 min on 16 vCPUs (AMD EPYC).", "Our DFT code, r²SCAN single point with band energies (20 atoms, 54 k-points, bands at 4 k-points): 20 s on 4 vCPUs (AMD EPYC).", "Our DFT code, r²SCAN DFPT Γ-point phonons, permittivity and Born charges with their ground state (20 atoms, 36 k-points, 210-point k-mesh for the density and further k-points of its own for the field's response): 2.6 min on 16 vCPUs (AMD EPYC).", "pydefect, finite-size charge corrections, 11 runs: 2 s each on 4 vCPUs (Intel Xeon), summing to 22 s.", "Its runs, timed or not, include those on the perfect crystal, and any on an element, but not those behind its hull of competing phases."]}}